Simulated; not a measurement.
{"formula": "CoGa2Br6Cl2", "space_group": "C2/m", "property": "altermagnetism and spin splitting", "method": {"name": "r²SCAN+U+rVV10 (U = 2.3 eV on Co)", "program": "dft", "known_error": "Its classing of a given order agreed with a second analysis for all 137 antiferromagnets in our tests, so it is as sure as the calculated order and structure."}, "notes": ["The remaining notes are on the crystal's structure and ground state.", "In our tests on five chlorides and bromides, the gap in r²SCAN with a U was up to 1.5 eV too narrow.", "r²SCAN+U+rVV10 can choose the wrong magnetic order, or give one to a crystal that really has none."], "values": {"is_altermagnet": false, "largest_spin_moment_within_a_sphere_μB": 2.67}, "structure": {"cell": {"a": 12.12, "b": 8.802, "c": 6.032, "beta": 96.12}, "sites": [["Co", "2a", 0, 0, 0], ["Ga", "4i", 0.1943, 0, 0.6343], ["Br", "4i", 0.3803, 0, 0.7411], ["Br", "8j", 0.0962, 0.2039, 0.7741], ["Cl", "4i", 0.1739, 0, 0.2637]], "relaxed_in": "r²SCAN+U+rVV10 (U = 2.3 eV on Co)", "starting_structure": "a calculated one from the Open Quantum Materials Database"}, "ground_state": {"method": "r²SCAN+U+rVV10", "program": "dft", "energy_above_hull_meV_per_atom": 7, "magnetic_order": "antiferromagnetic"}, "notes_on_the_results": {"notes": ["In the calculated order, spins are opposed in all of the Co–Co pairs at 6.03 Å and in all at 7.49 Å. The real crystal's pattern can be another.", "It isn't an altermagnet, since a translation takes one spin's atoms to the other's, which makes the two spins' bands the same at every k-point. None of the orders that were searched is one."]}}